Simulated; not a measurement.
{"formula": "Ba2LaSbO6", "space_group": "Pn-3", "property": "relaxed structure and formation energy", "method": {"name": "r²SCAN", "program": "dft", "known_error": "On oxides and halides in our tests, it missed measured formation enthalpies by 0.07 eV per atom and volumes by 1% on average. Its competing phases and elements may have used any of our builds. Put on one zero, their energies agreed within 0.13 meV per atom in nine of ten, but about one magnetic run in fifty ended in another state."}, "notes": ["The values with spin–orbit coupling rest on a further run, with no atom moved. All the others leave it out.", "The hull is built from a list of measured and predicted phases of these elements, in the same method. Most of those were relaxed by a learned potential and then loosely by DFT, which in a few left the potential's cell as it was.", "A label such as Ba1 counts that element's sites, in the structure's order.", "The formation energy is relative to bcc Ba, double hcp La, rhombohedral Sb and O₂ molecules.", "The relaxed crystal is itself among the listed phases, one from the Materials Project.", "The gap in r²SCAN is typically 20 to 30% too narrow, by our tests."], "caution": "Some of these results are doubtful; see the notes after them.", "values": {"formation_energy_eV_per_atom": -2.856, "energy_above_hull_meV_per_atom": 7, "cohesive_energy_eV_per_atom": 5.62, "band_gap_eV": 4.92, "gap_is_direct": true, "least_direct_gap_eV": 4.92, "density_g_per_cm3": 6.46, "volume_Å3_per_atom": 16.23, "magnetic_order": "none", "formation_energy_with_spin_orbit_eV_per_atom": -2.853, "band_gap_with_spin_orbit_eV": 4.93, "least_direct_gap_with_spin_orbit_eV": 4.93, "dimensions_of_bonding": 3, "is_polar": false, "nearest_neighbours_Å": {"Sb–O": 1.99, "La–O": 2.36, "Ba–O": 2.86}, "neighbours": {"Ba1": "12 O at 3.07 Å [BaO₁₂ cuboctahedron]", "Ba2": "12 O (4 at 2.86, 4 at 3.08 and 4 at 3.28 Å) [BaO₁₂ cuboctahedron]", "La": "6 O at 2.36 Å [LaO₆ octahedron]", "Sb": "6 O at 1.99 Å [SbO₆ octahedron]", "O": "1 Sb at 1.99 Å, 1 La at 2.36 Å and 4 Ba at 2.86 to 3.28 Å"}, "shortest_distances_of_other_pairs_Å": {"Ba–La": 3.75, "Ba–Sb": 3.75}, "lowest_mixture_of_other_formulas": [{"formula": "Ba5Sb2O10", "space_group": "Cmc2_1", "share_of_atoms": 0.68, "formation_energy_eV_per_atom": -2.533, "structure_is_by_analogy": true}, {"formula": "La3SbO7", "space_group": "Cmcm", "share_of_atoms": 0.22, "formation_energy_eV_per_atom": -3.158, "structure_is_from": "the Materials Project"}, {"formula": "La2O3", "space_group": "P-3m1", "share_of_atoms": 0.1, "formation_energy_eV_per_atom": -3.683, "structure_is_from": "the Materials Project"}], "energy_above_that_mixture_meV_per_atom": -71}, "structure": {"origin_choice": 2, "cell": {"a": 8.659}, "sites": [["Ba", "2a", 0.25, 0.25, 0.25], ["Ba", "6d", 0.25, 0.75, 0.75], ["La", "4b", 0, 0, 0], ["Sb", "4c", 0.5, 0.5, 0.5], ["O", "24h", 0.0165, 0.518, 0.7709]], "relaxed_in": "r²SCAN", "before_relaxation": {"source": "a calculated one from the Materials Project", "space_group": "Pn-3", "origin_choice": 2, "cell": {"a": 8.734}, "sites": [["Ba", "2a", 0.25, 0.25, 0.25], ["Ba", "6d", 0.25, 0.75, 0.75], ["La", "4b", 0, 0, 0], ["Sb", "4c", 0.5, 0.5, 0.5], ["O", "24h", 0.0096, 0.5109, 0.7696]]}}, "notes_on_the_results": {"notes": ["A learned potential took the relaxation's first steps, and DFT finished it. Its relaxation looked for no distortion of lower symmetry, except any that an order of spins or orbitals brings. A separate calculation of its harmonic phonons, in the same method, gave an imaginary mode. That may mean that the crystal would distort at 0 K. These values are for the structure as given.", "Through its 12 O, each Ba shares faces with 6 Ba, 4 La and 4 Sb, and corners with 12 Ba. Through its 6 O, La shares faces with 8 Ba, and corners with 6 Sb. Through its 6 O, Sb shares faces with 8 Ba, and corners with 6 La.", "The crystal lies 7 meV per atom above another structure of this formula, one from the Materials Project in space group R-3. That structure has a formation energy of −2.863 eV per atom and 16.2 Å³ per atom, and is listed with 10 atoms in its primitive cell. On its own mesh of k-points, that structure's gap is 4.9 eV in r²SCAN. The Materials Project or the COD lists a sample in that space group.", "No moments survive from a start with parallel spins.", "The band gap is direct, at Γ."]}, "run_times": {"relaxation_and_ground_state": ["The learned potential PET-MAD, first guess at the structure, which DFT may not use (40 atoms): 11 s on 4 vCPUs (Intel Xeon).", "r²SCAN single point (40 atoms, 3×3×3 k-mesh, spin-polarised): 17 s on 16 vCPUs (Intel Xeon).", "r²SCAN single point, 2 runs (40 atoms): 30 s (3×3×3 k-mesh) and 31 s (54 k-points) on 4 vCPUs (Intel Xeon).", "r²SCAN relaxation (40 atoms, 3×3×3 k-mesh, 5 steps): 12 s on 16 vCPUs (Intel Xeon).", "r²SCAN single point with band energies (40 atoms, 3×3×3 k-mesh, bands at 31 k-points): 28 s on 16 vCPUs (Intel Xeon).", "r²SCAN single point with band energies (40 atoms, 3×3×3 k-mesh, bands at 3 k-points): 34 s on 4 vCPUs (Intel Xeon).", "r²SCAN+SOC single point with band energies (40 atoms, 3×3×3 k-mesh, bands at 7 k-points): 31 s on 16 vCPUs (Intel Xeon).", "Together these used 31 vCPU-minutes."]}}